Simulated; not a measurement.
{"material": "amorphous SiO₂/largely crystalline HfO₂ with an oxide layer of 75% Ac and 25% Y", "family": "dipole layers between amorphous silica and largely crystalline hafnia", "design": {"dopant": "Y", "codopant": "Ac", "share": 75}, "added_cations_1e14_per_cm2": {"Ac": 5.44, "Y": 1.81}, "method": "Learned potentials made this structure. NEP89 quenched the two films, and PET-MAD relaxed them, and then, with every mass set to 25 u, melted the middle of the stack at 5000 K, held it at 3200 K for 4.5 ps, cooled it to 1400 K in 9 ps and then to 100 K, and relaxed it. r²SCAN at 500 eV (PAW, Γ point, dipole correction) then relaxed it for up to 12 steps, towards 0.12 eV/Å. Atoms tagged 0 stayed where the potentials put them, and those tagged 2 moved as one body. The undoped stacks' and crystalline oxides' values were calculated beforehand in the DFT code, with the same PAW files. A threshold shift is the vacuum step of a blank, which is the same stack with a layer of HfO₂, less this stack's.", "check_against_measurements": "This method missed its check: for six elements, differences between mean shifts were 0.32 V off, where 0.25 was allowed and predicting no change gives 0.44. That supports a large change's direction, and not its size. The other quantities are unchecked. No measured shift was compared for Ac. Measured with Y alone, in other stacks: −0.14 V for 0.1 nm of its oxide, and −0.22 V for 0.7 nm (Zheng et al., IEEE Transactions on Electron Devices, 2022).", "limits": "There is no silicon channel, gate metal or fixed charge, and the layer was put at the interface by hand. The potentials have no explicit long-range electrostatics. PET-MAD's energies favour large dipoles more than r²SCAN's do, so it probably exaggerates differences between layers. The slab's free faces can set its gap. The melt's height is fixed by an assumed volume for each oxide, which the added thickness mostly repeats.", "note": "This is one small glass. Its step scatters from glass to glass by 0.6 to 1.2 V, depending on the layer, so only the mean of many is a prediction. A state's shares are as the DFT code divides it among the atoms, and another division would give other shares.", "zero_of_the_shifts": "The blank only adds HfO₂ to HfO₂, which should shift nothing, yet its vacuum step lies 0.26 ± 0.05 V from that of the stack with no layer, for an unknown cause. So the zero of these shifts is unsure by about that much, and those from the blank were mostly more negative than the measured ones.", "threshold_shift_of_all_cells_V": {"mean": -0.555, "standard_error": 0.07, "cells": 128, "mean_from_the_stack_with_no_layer": -0.291}, "r2SCAN": {"vacuum_step_hafnia_less_silica_eV": -0.737, "slab_gap_eV": 3.742, "highest_filled_state_shares": {"Si": 0.0, "O": 0.93, "Hf": 0.03, "Y": 0.0, "Ac": 0.04}, "lowest_empty_state_shares": {"Si": 0.02, "O": 0.49, "Hf": 0.39, "Y": 0.01, "Ac": 0.09}, "threshold_shift_V": -1.115, "largest_force_left_eV_per_angstrom": 0.372, "dopants": {"Ac": {"effective_coordination_number": 6.06, "oxygen_bond_angstrom": 2.547, "share_of_its_oxygens_on_Si": 0.37, "share_of_its_oxygens_on_Hf": 0.83}, "Y": {"effective_coordination_number": 5.58, "oxygen_bond_angstrom": 2.295, "share_of_its_oxygens_on_Si": 0.31, "share_of_its_oxygens_on_Hf": 0.85}}, "Si_O_Si_bridges": 42, "oxygens_on_one_Si": 12, "O_O_bonds": 0}, "structure_from_the_learned_potentials": {"cell_angstrom": [10.5, 10.5, 30.0], "elements": "Si Si Si O O O O O Si O O O O O O O O O Si O Si O O O Si O O O O O Si O Si O O Si Si O Si Si Si O O O Si O O O Si O O Si O Si Si O O O O O O O O Si O O O Si Si O Si Si Hf O O Hf Hf O Hf O O O O O O Hf O Hf O Hf Hf O O Hf Hf O O O O Hf O O Hf O O O O Hf Hf Hf O Hf O O O O O Hf O O O O O Hf O Hf Hf O Hf O O O Hf O Hf O O O O O Hf O O O O O O O Y O O Ac O O Ac Ac Y O O Ac O Ac O Ac", "tags": "10100011001001011011010010101011010110001111011001101101000110010101100012212221222112122222121212221112112111221111212111212122111122222121112111111111111111111111", "positions_angstrom": [[5.01, 9.055, 11.218], [5.356, 6.507, 6.005], [4.242, 1.018, 9.647], [4.18, 5.397, 5.844], [1.628, 4.806, 5.772], [1.114, 8.47, 7.939], [4.283, 2.438, 10.432], [3.486, 6.935, 16.681], [8.049, 5.33, 6.217], [6.78, 2.412, 8.669], [5.534, 6.059, 18.208], [6.089, 2.103, 6.153], [2.906, 4.525, 8.068], [4.741, 3.95, 12.439], [0.042, 10.028, 6.14], [8.212, 6.512, 12.342], [3.377, 8.921, 11.425], [6.75, 5.894, 5.411], [3.27, 5.507, 9.282], [1.288, 7.85, 18.286], [1.043, 8.726, 6.347], [5.415, 8.039, 9.986], [2.514, 9.02, 5.787], [9.442, 9.755, 8.473], [0.015, 2.074, 9.501], [4.476, 9.098, 7.691], [2.761, 0.381, 9.811], [7.927, 3.803, 6.725], [1.607, 3.093, 12.098], [8.487, 1.21, 6.922], [9.433, 5.542, 12.664], [8.65, 4.208, 13.251], [0.017, 8.71, 9.097], [10.443, 6.147, 13.778], [3.513, 2.834, 6.131], [1.183, 4.234, 10.988], [7.766, 3.397, 9.646], [0.571, 7.324, 5.686], [4.574, 1.642, 6.504], [4.758, 7.742, 8.525], [5.062, 3.767, 10.876], [8.949, 2.324, 9.805], [5.235, 0.08, 10.573], [5.772, 8.843, 12.624], [0.358, 5.767, 6.125], [0.839, 3.443, 9.62], [0.868, 9.138, 10.437], [5.62, 6.753, 7.587], [9.351, 6.058, 8.651], [2.288, 5.326, 10.558], [8.575, 4.805, 9.441], [4.083, 9.208, 6.11], [4.717, 5.036, 9.92], [0.891, 1.608, 12.276], [9.804, 0.37, 7.344], [9.709, 7.357, 9.514], [4.896, 7.964, 5.386], [0.142, 5.61, 7.746], [4.504, 1.344, 8.109], [6.718, 3.641, 10.882], [5.856, 6.075, 15.603], [0.369, 1.413, 8.049], [4.37, 0.25, 5.686], [5.097, 6.846, 16.81], [9.456, 5.36, 5.39], [0.323, 1.181, 10.811], [3.315, 7.041, 8.691], [2.172, 9.932, 11.004], [10.215, 7.055, 15.093], [8.207, 6.273, 7.537], [3.06, 4.377, 6.445], [7.349, 2.369, 7.133], [4.313, 9.8, 20.582], [9.913, 5.215, 24.558], [6.416, 8.022, 24.614], [6.331, 7.763, 19.251], [1.166, 9.173, 24.183], [9.915, 10.465, 24.559], [8.163, 3.922, 24.187], [2.262, 9.225, 20.371], [1.165, 7.703, 22.792], [1.163, 5.179, 22.6], [2.913, 5.215, 24.554], [7.28, 0.82, 13.567], [4.684, 0.372, 18.875], [2.915, 1.339, 23.084], [8.877, 2.736, 15.93], [8.166, 9.172, 24.187], [6.411, 2.772, 24.614], [6.414, 1.336, 23.089], [1.164, 3.923, 24.182], [8.162, 2.452, 22.801], [1.155, 5.45, 19.035], [2.915, 6.589, 23.084], [8.349, 5.458, 20.321], [4.673, 10.428, 22.601], [8.195, 6.941, 18.902], [2.915, 8.025, 24.609], [4.67, 5.179, 22.602], [4.665, 3.923, 24.184], [3.072, 3.675, 20.532], [3.001, 1.003, 20.839], [0.902, 0.311, 20.193], [8.165, 7.702, 22.798], [5.311, 0.383, 15.747], [10.399, 5.056, 11.468], [8.164, 5.176, 22.604], [6.474, 0.234, 17.433], [1.55, 6.097, 17.067], [8.475, 2.392, 14.11], [4.667, 7.703, 22.796], [9.912, 1.337, 23.087], [10.008, 9.108, 20.279], [9.665, 3.776, 20.843], [6.283, 9.033, 20.902], [6.802, 3.946, 20.604], [8.164, 10.427, 22.604], [8.109, 9.945, 20.685], [6.414, 5.213, 24.561], [9.557, 1.086, 20.83], [1.78, 4.271, 16.53], [2.699, 1.455, 17.386], [1.163, 10.428, 22.6], [8.083, 2.563, 20.117], [9.918, 8.024, 24.61], [3.453, 2.166, 19.085], [4.668, 9.173, 24.185], [1.162, 2.452, 22.793], [1.214, 7.452, 20.245], [7.377, 1.787, 18.268], [6.836, 1.12, 20.902], [10.062, 6.443, 20.991], [6.416, 6.586, 23.088], [4.665, 2.454, 22.795], [9.914, 6.588, 23.086], [6.415, 10.463, 24.563], [2.916, 10.466, 24.553], [4.871, 3.398, 18.524], [2.912, 2.775, 24.608], [0.59, 0.036, 18.239], [1.141, 4.24, 20.619], [1.163, 2.388, 19.525], [9.915, 2.774, 24.611], [8.525, 4.155, 18.697], [10.037, 6.126, 16.452], [6.488, 6.451, 20.849], [7.984, 10.252, 16.258], [10.302, 1.674, 13.447], [4.79, 4.945, 20.277], [8.906, 8.013, 14.978], [4.357, 8.284, 19.271], [6.851, 3.953, 17.088], [5.76, 8.358, 16.992], [1.065, 7.818, 15.613], [5.038, 1.618, 13.731], [9.502, 8.659, 17.574], [7.194, 9.332, 14.478], [2.76, 6.427, 20.977], [2.0, 0.382, 12.388], [0.459, 2.522, 17.171], [7.476, 9.505, 18.76], [2.957, 9.465, 17.349], [6.491, 3.239, 14.562], [6.363, 5.47, 13.347]]}, "structure_after_r2SCAN": {"cell_angstrom": [10.5, 10.5, 30.0], "elements": "Si Si Si O O O O O Si O O O O O O O O O Si O Si O O O Si O O O O O Si O Si O O Si Si O Si Si Si O O O Si O O O Si O O Si O Si Si O O O O O O O O Si O O O Si Si O Si Si Hf O O Hf Hf O Hf O O O O O O Hf O Hf O Hf Hf O O Hf Hf O O O O Hf O O Hf O O O O Hf Hf Hf O Hf O O O O O Hf O O O O O Hf O Hf Hf O Hf O O O Hf O Hf O O O O O Hf O O O O O O O Y O O Ac O O Ac Ac Y O O Ac O Ac O Ac", "tags": "10100011001001011011010010101011010110001111011001101101000110010101100012212221222112122222121212221112112111221111212111212122111122222121112111111111111111111111", "positions_angstrom": [[5.002, 9.105, 11.168], [5.356, 6.507, 6.005], [4.25, 1.079, 9.668], [4.18, 5.397, 5.844], [1.628, 4.806, 5.772], [1.114, 8.47, 7.939], [4.356, 2.484, 10.481], [3.574, 7.593, 16.31], [8.049, 5.33, 6.217], [6.78, 2.412, 8.669], [5.564, 6.642, 17.891], [6.089, 2.103, 6.153], [2.906, 4.525, 8.068], [4.742, 4.3, 12.287], [0.042, 10.028, 6.14], [8.3, 6.686, 11.844], [3.375, 8.997, 11.413], [6.75, 5.894, 5.411], [3.338, 5.501, 9.256], [1.391, 8.406, 17.892], [1.043, 8.726, 6.347], [5.396, 8.02, 9.986], [2.514, 9.02, 5.787], [9.442, 9.755, 8.473], [0.046, 2.102, 9.484], [4.476, 9.098, 7.691], [2.753, 0.494, 9.88], [7.927, 3.803, 6.725], [1.637, 3.073, 12.093], [8.487, 1.21, 6.922], [9.463, 5.774, 12.408], [8.65, 4.537, 13.11], [0.017, 8.71, 9.097], [10.406, 6.572, 13.453], [3.513, 2.834, 6.131], [1.275, 4.232, 10.976], [7.787, 3.401, 9.634], [0.571, 7.324, 5.686], [4.574, 1.642, 6.504], [4.758, 7.742, 8.525], [5.133, 3.856, 10.811], [8.977, 2.345, 9.74], [5.255, 0.072, 10.467], [5.794, 8.802, 12.532], [0.358, 5.767, 6.125], [0.916, 3.437, 9.606], [0.879, 9.164, 10.413], [5.62, 6.753, 7.587], [9.351, 6.058, 8.651], [2.447, 5.268, 10.577], [8.594, 4.804, 9.418], [4.083, 9.208, 6.11], [4.839, 5.029, 9.72], [0.806, 1.64, 12.266], [9.804, 0.37, 7.344], [9.726, 7.358, 9.489], [4.896, 7.964, 5.386], [0.142, 5.61, 7.746], [4.504, 1.344, 8.109], [6.77, 3.671, 10.867], [5.896, 6.573, 15.284], [0.369, 1.413, 8.049], [4.37, 0.25, 5.686], [5.179, 7.408, 16.464], [9.456, 5.36, 5.39], [0.315, 1.191, 10.78], [3.315, 7.041, 8.691], [2.142, 9.993, 11.03], [10.156, 7.521, 14.733], [8.207, 6.273, 7.537], [3.06, 4.377, 6.445], [7.349, 2.369, 7.133], [4.458, 10.396, 20.214], [10.061, 5.795, 24.184], [6.565, 8.602, 24.239], [6.469, 8.314, 18.896], [1.315, 9.753, 23.808], [10.063, 11.045, 24.185], [8.312, 4.502, 23.813], [2.409, 9.817, 19.946], [1.313, 8.283, 22.418], [1.312, 5.759, 22.226], [3.062, 5.795, 24.179], [6.976, 1.27, 13.397], [4.816, 0.999, 18.541], [3.063, 1.92, 22.709], [8.913, 3.196, 15.7], [8.315, 9.752, 23.812], [6.56, 3.352, 24.24], [6.562, 1.916, 22.715], [1.312, 4.503, 23.808], [8.311, 3.032, 22.426], [1.3, 5.939, 18.59], [3.064, 7.169, 22.71], [8.537, 6.022, 19.938], [4.821, 11.008, 22.227], [8.304, 7.459, 18.492], [3.064, 8.605, 24.235], [4.818, 5.76, 22.228], [4.813, 4.503, 23.81], [3.218, 4.25, 20.204], [3.142, 1.578, 20.496], [1.042, 0.906, 19.794], [8.314, 8.282, 22.424], [5.256, 0.718, 15.612], [10.518, 5.116, 11.382], [8.312, 5.756, 22.229], [6.596, 0.835, 17.18], [1.643, 6.681, 16.631], [8.33, 2.741, 13.957], [4.816, 8.284, 22.421], [10.061, 1.917, 22.712], [10.151, 9.694, 19.895], [9.83, 4.362, 20.57], [6.433, 9.602, 20.549], [6.993, 4.558, 20.131], [8.312, 11.007, 22.23], [8.251, 10.509, 20.324], [6.562, 5.793, 24.187], [9.709, 1.657, 20.474], [1.992, 4.916, 15.998], [2.873, 2.138, 16.968], [1.311, 11.008, 22.226], [8.28, 3.136, 19.765], [10.066, 8.605, 24.236], [3.584, 2.762, 18.718], [4.817, 9.753, 23.81], [1.311, 3.032, 22.418], [1.35, 8.059, 19.838], [7.492, 2.39, 17.975], [6.989, 1.703, 20.554], [10.228, 7.026, 20.61], [6.564, 7.167, 22.713], [4.814, 3.034, 22.42], [10.062, 7.168, 22.711], [6.564, 11.043, 24.188], [3.064, 11.046, 24.178], [4.994, 3.989, 18.194], [3.061, 3.355, 24.234], [0.756, 0.647, 17.846], [1.292, 4.826, 20.246], [1.315, 2.967, 19.192], [10.063, 3.355, 24.237], [8.875, 4.659, 18.357], [10.091, 6.611, 16.119], [6.642, 7.026, 20.498], [8.045, 10.871, 15.912], [10.148, 1.831, 13.333], [4.928, 5.509, 19.903], [8.79, 8.408, 14.64], [4.528, 8.915, 18.876], [7.041, 4.644, 16.814], [5.985, 8.847, 16.606], [0.984, 8.375, 15.183], [4.793, 2.289, 13.869], [9.626, 9.266, 17.141], [7.008, 9.775, 14.352], [2.878, 7.01, 20.588], [1.875, 0.381, 12.432], [0.549, 3.27, 16.85], [7.605, 10.072, 18.411], [3.101, 10.092, 16.978], [6.483, 3.724, 14.507], [6.374, 6.036, 12.993]]}, "run_times": ["melt and quench of 2 cells with the learned potential PET-MAD, 64 runs (164 atoms): 2,298 to 8,428 s each on 4 vCPUs (AMD EPYC, Intel Xeon).", "r²SCAN relaxation, 128 runs (164 atoms): 363 to 3,059 s each on 16 vCPUs (AMD EPYC, Intel Xeon).", "HSE06 single point, 4 runs (164 atoms): 1,008 to 1,417 s each on 16 vCPUs (AMD EPYC, Intel Xeon)."]}